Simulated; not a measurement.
{"formula": "MnPt3Se8", "space_group": "R-3m", "property": "electronic permittivity and Born charges", "method": {"name": "HSE06 perturbation theory, with the ions held, on the structure from r²SCAN+rVV10, in its magnetic order and averaged over that order's domains", "program": "dft", "known_error": "In our tests of HSE06 on 15 magnetic insulators, beside four in which it gave no value or didn't finish, the electronic permittivity was typically 6% from the measured one, and no crystal's mean error was much over 10%, except in two compounds of Eu, whose values were 20 and 51% too high, but no tested crystal was made of layers or chains."}, "notes": ["The indices and the reflectance, at normal incidence, hold well below the gap and above the vibrations, and the polarisability is by Clausius and Mossotti's relation. A single permittivity is a mean over directions, and the single index and the reflectance follow from the mean electronic permittivity. The principal indices are listed lowest first, and the birefringence is their spread.", "Tensors have x along a and y in the plane of a and b, and a Born tensor is that of the atom at its site's listed position, with a row for each direction of the field. An element's sites are numbered in the structure's order.", "The structure's stability wasn't tested in HSE06.", "The remaining notes are on the crystal's structure and ground state.", "r²SCAN+rVV10 can choose the wrong magnetic order, or give one to a crystal that really has none."], "caution": "Some of these results are doubtful; see the notes after them.", "values": {"electronic_permittivity": 15.3, "refractive_index": 3.91, "principal_refractive_indices": [2.879, 4.333, 4.333], "birefringence": 1.454, "reflectance_below_the_gap": 0.351, "electronic_polarisability_Å3_per_formula_unit": 53.2, "electronic_permittivity_tensor": [[18.8, 0, 0], [0, 18.8, 0], [0, 0, 8.29]], "born_charges_e": [{"site": "Mn", "mean": 2.22, "tensor": [[3.45, 0, 0], [0, 3.45, 0], [0, 0, -0.24]]}, {"site": "Pt", "mean": 1.84, "tensor": [[3.04, 0, 0], [0, 2.52, 0.07], [0, 0.09, -0.03]]}, {"site": "Se1", "mean": -0.81, "tensor": [[-1.21, 0, 0], [0, -1.21, 0], [0, 0, 0]]}, {"site": "Se2", "mean": -1.02, "tensor": [[-1.65, 0.16, 0.24], [0.16, -1.47, -0.14], [0.01, -0.01, 0.06]]}]}, "structure": {"cell": {"a": 7.307, "c": 17.502}, "sites": [["Mn", "3a", 0, 0, 0], ["Pt", "9e", 0.5, 0, 0], ["Se", "6c", 0, 0, 0.2569], ["Se", "18h", 0.1659, 0.8341, 0.0774]], "relaxed_in": "r²SCAN+rVV10", "starting_structure": "a calculated one from the Alexandria database"}, "ground_state": {"method": "r²SCAN+rVV10", "program": "dft", "energy_above_hull_meV_per_atom": 28, "magnetic_order": "antiferromagnetic"}, "notes_on_the_results": {"notes": ["Those differ slightly, which adds to the error of any difference between the runs, and can by itself fail a check.", "The field's first k-mesh was too coarse, so HSE06's response is from a finer one.", "Where the gap without exact exchange is narrow or closed, as it is here, HSE06's electronic permittivity can be far off.", "Spin–orbit coupling closes the gap in r²SCAN+rVV10, so these values, which leave it out, may be far off.", "The remaining notes are on the crystal's structure and ground state.", "Calculated moments can open a gap as narrow as this crystal's in one that is really a metal, as r²SCAN's do in TaSe₂, though a real gap may also be wider."]}, "run_times": {"this_property": ["HSE06 single point (24 atoms, 18 k-points, spin-polarised): 85 s on 16 vCPUs (AMD EPYC).", "HSE06 DFPT permittivity and Born charges with their ground state (24 atoms, 18 k-points, spin-polarised): 2.1 h on 32 vCPUs (AMD EPYC).", "PBEsol+U single point, 12 runs (24 atoms, spin-polarised): from 11 s (12 k-points, light settings) to 55 s (24 k-points) on 4 vCPUs, summing to 6.2 min.", "PBEsol+U single point (24 atoms, 200 k-points, spin-polarised): 58 s on 16 vCPUs (AMD EPYC).", "PBEsol+U search for the lowest filling of the orbitals, 2 runs (24 atoms, 4 k-points, spin-polarised, light settings): 16 to 53 s each on 4 vCPUs.", "PBEsol+U single point with band energies (24 atoms, 200 k-points, bands at 149 k-points, spin-polarised): 2.0 min on 16 vCPUs (AMD EPYC).", "HSE06 DFPT permittivity and Born charges with their ground state (24 atoms, 75 k-points, further k-points of its own for the field's response, spin-polarised): 5.1 h on 32 vCPUs (Intel Xeon).", "Together these used 232 vCPU-hours."]}}